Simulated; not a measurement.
{"formula": "C8H9I3O2Te", "space_group": "P-1", "property": "band gap", "method": {"name": "HSE06, without phonons or spin–orbit coupling, but for the values that name the coupling", "program": "dft", "known_error": ""}, "notes": ["HSE06's band edges were sought on its k-mesh, at points where the ground state's bands lie at or near their edges, and where its own levels pointed to a narrower gap. So a place that symmetry doesn't fix is usually taken from those bands, and is only rough.", "The change that spin–orbit coupling makes to the gap is from HSE06 made self-consistent with it.", "Coordinates of k are in the reciprocal axes of the conventional cell."], "caution": "The crystal's structure or ground state is in some doubt; see the notes after the results.", "values": {"band_gap_eV": 2.2, "gap_type": "indirect", "valence_top_at": "Γ", "conduction_bottom_at": "zone-boundary point k = (0.5, 0, 0.5)", "least_direct_gap_eV": 2.37, "least_direct_gap_at": "near k = (0.45, 0.55, 0.12)", "band_gap_with_spin_orbit_eV": 2.1, "least_direct_gap_with_spin_orbit_eV": 2.27}, "structure": {"cell": {"a": 8.926, "b": 9.082, "c": 10.117, "alpha": 75.44, "beta": 78.84, "gamma": 61.56}, "sites": [["C", "2i", 0.0597, 0.1004, 0.1204], ["C", "2i", 0.0321, 0.31, 0.9185], ["C", "2i", 0.0772, 0.0636, 0.654], ["C", "2i", 0.097, 0.8928, 0.3335], ["C", "2i", 0.1133, 0.859, 0.8682], ["C", "2i", 0.1442, 0.6912, 0.5416], ["C", "2i", 0.1639, 0.9774, 0.2214], ["C", "2i", 0.1785, 0.9409, 0.7549], ["H", "2i", -0.0267, 0.2664, 0.8615], ["H", "2i", -0.067, 0.4119, 0.9699], ["H", "2i", 0.0439, 0.7844, 0.6], ["H", "2i", 0.0946, 0.6148, 0.5138], ["H", "2i", 0.1326, 0.1248, 0.5673], ["H", "2i", 0.1167, 0.3556, 0.8488], ["H", "2i", 0.1959, 0.7666, 0.946], ["H", "2i", 0.2531, 0.6091, 0.6019], ["H", "2i", 0.3138, 0.9072, 0.7449], ["O", "2i", 0.138, 0.172, 1.016], ["O", "2i", 0.2083, 0.7735, 0.422], ["Te", "2i", 0.4209, 0.9295, 0.1931], ["I", "2i", 0.2828, 0.2957, 0.2771], ["I", "2i", 0.4412, 0.2074, 0.5501], ["I", "2i", 0.5242, 0.6111, 0.1235]], "relaxed_in": "r²SCAN+rVV10", "starting_structure": "a measured one from the Crystallography Open Database"}, "ground_state": {"method": "r²SCAN+rVV10", "program": "dft", "energy_above_hull_meV_per_atom": 213, "band_gap_eV": 1.72, "band_gap_with_spin_orbit_eV": 1.63, "magnetic_order": "none"}, "notes_on_the_results": {"notes": ["The remaining notes are on the crystal's structure and ground state.", "The crystal's relaxation moved far from the starting structure."]}, "run_times": {"this_property": ["HSE06 single point with band energies, 2 runs (46 atoms): 31 s (18 k-points, bands at 8 k-points) and 42 s (8 k-points, bands at 2 k-points) on 32 vCPUs.", "HSE06+SOC single point with band energies (46 atoms, 8 k-points, bands at 2 k-points): 4.5 min on 32 vCPUs (Intel Xeon).", "Together these used 3.0 vCPU-hours."]}}